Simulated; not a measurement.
{"formula": "Sc2PtSi", "space_group": "Amm2", "property": "plasma frequency and Fermi velocity", "method": {"name": "r²SCAN", "program": "The DFT code and BoltzTraP2 26.3.1", "known_error": "In our tests on 28 metals, its plasma frequencies missed the measured ones by 13% in the median and were mostly too high, most of all in the magnets Fe and FeSn, at 1.7 and 2.6 times the measured."}, "notes": ["BoltzTraP2 interpolated the bands from 478 irreducible k-points. The sums over the Fermi surface are at 300 K, without spin–orbit coupling. The plasma frequency is Drude's, unscreened. All electrons are taken to have one mean free path λ, which isn't calculated. Correlations that make electrons heavier are left out."], "structure": {"cell": {"a": 4.117, "b": 3.558, "c": 10.15}, "sites": [["Sc", "2a", 0, 0, 0], ["Sc", "2b", 0.5, 0, 0.2893], ["Pt", "2a", 0, 0, 0.723], ["Si", "2b", 0.5, 0, 0.5676]], "relaxed_in": "r²SCAN", "starting_structure": "a calculated one from the Alexandria database"}, "values": {"plasma_frequency_eV": 3.61, "rms_fermi_velocity_1e5_m_per_s": 4.51, "resistivity_times_mean_free_path_1e-16_ohm_m2": 18.2, "lowest_plasma_frequency_eV": 1.53, "highest_plasma_frequency_eV": 5.6, "resistivity_times_mean_free_path_along_best_axis_1e-16_ohm_m2": 8.08, "resistivity_times_mean_free_path_along_worst_axis_1e-16_ohm_m2": 77.6}, "ground_state": {"method": "r²SCAN", "program": "dft", "energy_above_hull_meV_per_atom": 12, "magnetic_order": "none"}, "notes_on_the_results": {"notes": ["The plasma frequency is 5.60 eV along b, 2.33 along a and 1.53 along c, with a root mean square of 3.61. On their own k-mesh, these sums have 0.46 states per eV and atom at the Fermi level.", "The resistivity times λ is 8.08 × 10⁻¹⁶ Ω m² along b, 36.1 along a and 77.6 along c, with a harmonic mean of 18.2."]}, "run_times": {"this_property": ["r²SCAN single point with band energies, 3 runs (4 atoms, 576 k-points): from 14 s (bands at 192 k-points) to 23 s (bands at 478 k-points) on 4 vCPUs (AMD EPYC), summing to 53 s.", "BoltzTraP2, band interpolation and Boltzmann transport, 2 runs (4 atoms, 3 bands): 4 s (192 irreducible k-points) and 4 s (478 irreducible k-points) on 4 vCPUs (AMD EPYC).", "Together these used 4.1 vCPU-minutes."]}}